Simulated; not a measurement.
{"formula": "Ba2Ag3ZnIn4", "space_group": "P-4m2", "property": "Bader charges", "method": {"name": "r²SCAN, with Bader's analysis of the density", "program": "our DFT code", "known_error": "In our tests on over 100 crystals, our DFT code's and VASP's mean charges of an element differed by 0.01 e in the median, and by about 0.3 e at most, in perchlorates, where our DFT code's match a calculation with all the electrons."}, "notes": ["Sites are numbered by element in the order of the structure's list, and are given only where an element's atoms differ by 0.05 e or more.", "A Bader charge is not an oxidation state: in a salt it's usually smaller, and in an alloy it also counts how the atoms share the space.", "Our own script averages the atoms' charges, and gives any maximum of the density on a bond between two like atoms of a non-metal or metalloid to those atoms.", "Electrons between the atoms, as in an electride, count as an atom's unless the density has a maximum there."], "structure": {"cell": {"a": 4.805, "c": 11.55}, "sites": [["Ba", "2g", 0, 0.5, 0.2433], ["Ag", "1a", 0, 0, 0], ["Ag", "2g", 0, 0.5, 0.6346], ["Zn", "1b", 0.5, 0.5, 0], ["In", "1c", 0.5, 0.5, 0.5], ["In", "1d", 0, 0, 0.5], ["In", "2g", 0, 0.5, 0.8794]], "relaxed_in": "r²SCAN", "starting_structure": "a calculated one from the Alexandria database"}, "values": {"mean_charges_e": {"Ba": 1.28, "Ag": -0.66, "Zn": -0.26, "In": -0.08}, "charges_of_unlike_sites_e": {"Ag1": -0.57, "Ag2": -0.7, "In1": 0.01, "In2": 0.01, "In3": -0.17}, "mean_basin_volumes_Å3": {"Ba": 28.5, "Ag": 26.5, "Zn": 21.7, "In": 27.1}}, "ground_state": {"method": "r²SCAN", "program": "our DFT code", "energy_above_hull_meV_per_atom": 46, "magnetic_order": "none"}, "run_times": {"this_property": ["Our DFT code, r²SCAN single point with Bader charges (10 atoms, 300 k-points): 35 s on 4 vCPUs (AMD EPYC)."]}}